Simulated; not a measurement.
{"formula": "AgMnInTe3", "space_group": "Cm", "property": "phonon spectrum", "method": {"name": "harmonic phonons by finite displacements in r²SCAN+rVV10", "program": "The DFT code for the forces and phonopy 4.13 for the dynamical matrices, with our own scripts for the force constants, their interpolation and the sums", "known_error": "In our tests of r²SCAN on magnetic insulators, mostly with a U, the highest optical frequency at Γ, without any longitudinal shift, was typically 1% from the measured one and at worst 35% (17 crystals), and the entropy, which lacks the spins' part, up to 22% too low (4). Those tests had phonopy's usual interpolation, and not this one, which hasn't been tested against measurement. It's least sure for the softest sound waves, which it can make too stiff or too soft, and so for the displacements, above all in layers, chains or molecules."}, "notes": ["The force constants are from frozen waves at 12 distinct wavevectors, on a superlattice that is at least 12 Å across.", "Its magnetic state has less symmetry than its space group, as has any distortion that comes with it, which can split modes, and where it makes two kinds of one named point, the softer is listed.", "The LO–TO splitting is from Born charges and ε∞ found by perturbation theory with PBEsol+U, on the crystal as relaxed in PBEsol+U, with a U of 3.9 eV on Mn, so the longitudinal modes and the highest frequency are less sure than the rest.", "The optical frequencies at Γ are without the shift of the longitudinal modes.", "The sums over the modes are given whether or not the crystal survives to each temperature, and leave out anharmonicity, thermal expansion and the spins' part.", "An instability between the calculated wavevectors could be missed, as could a weak one to a uniform strain.", "The Debye temperature is that of a Debye spectrum with the same mean frequency, and can lie far from the usual one, which rests on the sound waves.", "Wavevectors q are in the reciprocal axes of the conventional cell.", "The values leave out spin–orbit coupling.", "The remaining notes are on the crystal's structure and ground state.", "Without a U, the gap in r²SCAN+rVV10 of a compound with moments on an open d shell can be several times too narrow.", "r²SCAN+rVV10 can choose the wrong magnetic order, or give one to a crystal that really has none."], "structure": {"cell": {"a": 14.939, "b": 4.511, "c": 6.404, "beta": 115.21}, "sites": [["Ag", "2a", 0, 0, 0], ["Mn", "2a", 0.3362, 0, 0.3369], ["In", "2a", 0.6657, 0, 0.6827], ["Te", "2a", 0.17, 0, 0.4168], ["Te", "2a", 0.4946, 0, 0.7472], ["Te", "2a", 0.8357, 0, 0.1008]], "relaxed_in": "r²SCAN+rVV10", "starting_structure": "a calculated one, made by putting other elements into a structure from the Materials Project or the Crystallography Open Database and relaxing it with the learned potential PET-OMat"}, "values": {"has_imaginary_modes": false, "highest_frequency_cm-1": 210, "optical_frequencies_at_gamma_cm-1": [28, 44, 51, 56, 106, 112, 120, 129, 136, 148, 166, 178, 182, 194, 201], "highest_longitudinal_frequency_at_gamma_cm-1": 210, "frequencies_at_zone_boundary_cm-1": {"q = (1, 0, 0)": [20, 27, 33, 37, 39, 44, 67, 79, 118, 123, 130, 136, 149, 170, 183, 187, 194, 207], "q = (0, 0, 1/2)": [22, 28, 32, 35, 37, 43, 78, 85, 106, 126, 132, 137, 148, 174, 182, 184, 194, 205], "q = (1, 0, 1/2)": [22, 28, 33, 35, 36, 43, 73, 91, 104, 126, 132, 137, 148, 172, 183, 186, 194, 204], "q = (1/2, 1/2, 1/2)": [26, 27, 38, 47, 52, 55, 104, 106, 113, 124, 132, 141, 153, 163, 178, 184, 190, 199], "q = (1/2, 1/2, 0)": [29, 33, 40, 45, 47, 56, 95, 103, 119, 128, 130, 141, 153, 164, 179, 186, 190, 199]}, "dispersion_cm-1": {"(ζ, 0, 0)": {"ζ = 0": [0, 0, 0, 28, 44, 51, 56, 106, 113, 120, 129, 136, 148, 169, 180, 184, 194, 208], "ζ = 1/4*": [7, 12, 20, 28, 43, 50, 55, 102, 115, 120, 129, 136, 148, 169, 181, 184, 194, 208], "ζ = 1/2*": [14, 23, 27, 38, 42, 46, 51, 95, 117, 121, 130, 136, 148, 170, 181, 186, 194, 207], "ζ = 3/4*": [18, 27, 30, 38, 40, 46, 57, 87, 118, 122, 130, 136, 149, 170, 182, 187, 194, 207], "ζ = 1": [20, 27, 33, 37, 39, 44, 67, 79, 118, 123, 130, 136, 149, 170, 183, 187, 194, 207]}, "(0, ζ, 0)": {"ζ = 0": [0, 0, 0, 28, 45, 51, 56, 106, 112, 120, 129, 139, 156, 166, 178, 182, 201, 201], "ζ = 1/4*": [21, 29, 35, 46, 53, 58, 60, 114, 114, 119, 125, 141, 159, 162, 177, 182, 198, 200], "ζ = 1/2*": [30, 32, 40, 42, 47, 57, 94, 110, 113, 129, 130, 141, 153, 163, 179, 185, 190, 199], "ζ = 3/4*": [29, 32, 36, 41, 42, 56, 85, 91, 113, 125, 127, 140, 156, 163, 180, 183, 197, 202], "ζ = 1": [20, 27, 33, 37, 39, 44, 67, 79, 118, 123, 130, 136, 149, 170, 183, 187, 194, 207]}, "(0, 0, ζ)": {"ζ = 0": [0, 0, 0, 28, 44, 52, 56, 106, 112, 122, 129, 136, 148, 169, 179, 184, 194, 208], "ζ = 1/8*": [10, 12, 23, 28, 43, 50, 54, 104, 111, 122, 130, 136, 148, 170, 179, 184, 194, 208], "ζ = 1/4*": [19, 22, 28, 41, 42, 48, 50, 101, 107, 123, 132, 136, 148, 172, 180, 184, 194, 206], "ζ = 3/8*": [22, 29, 29, 35, 39, 45, 65, 94, 106, 125, 132, 137, 148, 173, 181, 184, 194, 205], "ζ = 1/2": [22, 28, 32, 35, 37, 43, 78, 85, 106, 126, 132, 137, 148, 174, 182, 184, 194, 205]}}, "density_of_states": {"bin_width_cm-1": 20, "percent_of_modes": [1, 17, 16, 2, 5, 9, 13, 9, 9, 15, 3]}, "mean_frequency_cm-1": 111, "mean_frequency_by_element_cm-1": {"Ag": 79, "Mn": 156, "In": 114, "Te": 105}, "debye_temperature_of_the_mean_frequency_K": 212, "widest_gap_cm-1": 0, "zero_point_energy_meV_per_atom": 20.6, "vibrational_free_energy_meV_per_atom": {"50 K": 18, "100 K": 10, "200 K": -20, "298 K": -63, "600 K": -236, "1000 K": -527}, "vibrational_entropy_J_per_K_mol_atoms": {"50 K": 10.1, "100 K": 21.4, "200 K": 36.5, "298 K": 46.0, "600 K": 63.2, "1000 K": 75.8}, "isochoric_heat_capacity_J_per_K_mol_atoms": {"50 K": 12.5, "100 K": 19.6, "200 K": 23.3, "298 K": 24.2, "600 K": 24.8, "1000 K": 24.9}, "isochoric_specific_heat_at_298_K_J_per_g_K": 0.22, "mean_on_site_force_constant_N_per_m": {"Ag": 52, "Mn": 91, "In": 111, "Te": 107}, "rms_displacement_along_one_axis_at_298_K_Å": {"Ag": 0.186, "Mn": 0.148, "In": 0.14, "Te": 0.139}, "rms_displacement_along_one_axis_at_0_K_Å": {"Ag": 0.055, "Mn": 0.054, "In": 0.045, "Te": 0.044}, "rms_displacement_by_axis_at_298_K_Å": {"Ag": {"a": 0.182, "b": 0.188, "c": 0.187}, "Mn": {"a": 0.147, "b": 0.152, "c": 0.146}, "In": {"a": 0.139, "b": 0.138, "c": 0.143}, "Te": {"a": 0.137, "b": 0.143, "c": 0.137}}}, "ground_state": {"method": "r²SCAN+rVV10", "program": "dft", "energy_above_hull_meV_per_atom": 21, "magnetic_order": "antiferromagnetic"}, "notes_on_the_results": {"notes": ["For the interpolation, each force constant, apart from the dipoles' part, which is summed by Ewald's method, is shared among its pair's periodic images, with weights that fall as the seventh power of their distance, and the shares are then adjusted to meet Born and Huang's conditions of rotational invariance and zero stress. That leaves the modes at the superlattice's own wavevectors as they were calculated.", "The zone's boundary is listed only where a wave doubles the cell. The softest mode there has 50% of its kinetic energy on Te and 39% on Ag, and moves the atoms mostly along b. Ag moves furthest.", "The spectrum has no gap wider than 6 cm⁻¹.", "The forces are those of its calculated antiferromagnetic order at 0 K.", "The dispersion's lines are in the reciprocal axes of the conventional cell, and run from Γ up to the wave that doubles the primitive cell. A point with * is interpolated, which is least sure for the lowest branches, and can make a real mode imaginary, or an imaginary one real. At ζ = 0 the longitudinal modes have their shift for that direction. The moments make some equivalent directions unlike. Each line is only one of those, and its indices don't say which."]}, "run_times": {"this_property": ["r²SCAN+rVV10 single point, 235 runs (spin-polarised): from 24 s (12 atoms, 192 k-points) to 6.9 min (24 atoms, 96 k-points) on 16 vCPUs, summing to 10 h.", "PBEsol+U single point, 4 runs (12 atoms, spin-polarised): from 8 s (18 k-points, light settings) to 22 s (24 k-points) on 4 vCPUs (AMD EPYC), summing to 53 s.", "PBEsol+U single point, 2 runs (12 atoms, spin-polarised): 20 s (100 k-points) and 24 s (128 k-points) on 16 vCPUs (AMD EPYC).", "PBEsol+U search for the lowest filling of the orbitals, 2 runs (12 atoms, 8 k-points, spin-polarised, light settings): 6 to 14 s each on 4 vCPUs (AMD EPYC).", "PBEsol+U relaxation (12 atoms, 60 k-points, spin-polarised, 6 steps): 34 s on 16 vCPUs (AMD EPYC).", "PBEsol+U single point with band energies, 2 runs (12 atoms, 100 k-points, spin-polarised): 37 s (bands at 29 k-points) and 63 s (bands at 197 k-points) on 16 vCPUs (AMD EPYC).", "PBEsol+U DFPT permittivity and Born charges with their ground state (12 atoms, 100 k-points, further k-points of its own for the field's response, spin-polarised): 7.1 min on 16 vCPUs (AMD EPYC).", "phonopy, phonon spectrum and thermal properties from given force constants (6 atoms): 2 s on 4 vCPUs (Intel Xeon).", "phonopy, phonon spectrum and thermal properties from given force constants (6 atoms): 9 s on 1 vCPU (Intel Xeon).", "phonopy, phonon density of states from given force constants (6 atoms): 3 s on 1 vCPU (Intel Xeon).", "phonopy, phonon dispersion from given force constants (6 atoms): 1 s on 1 vCPU (Intel Xeon).", "Together these used 166 vCPU-hours."]}}